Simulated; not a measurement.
{"formula": "La3Cu2Ga7", "space_group": "R-3m", "property": "orbital make-up of the electronic states", "method": {"name": "r²SCAN, with Löwdin's projections of the states", "program": "our DFT code", "known_error": "In our tests on 61 crystals, our DFT code and VASP agreed within 0.05 eV on a centre and 1 point on a share nine times in ten, but another choice of orbitals often changes a share by 10 to 60% of itself, and typically moves a centre by 0.1 eV, or by 0.3 for an early metal's d and 0.7 for a metal's p."}, "notes": ["Our DFT code projects the states on free atoms' orbitals, made orthogonal by Löwdin's method, and our own script averages over energy, so counts and shares are approximate.", "A shell's centre is the mean energy of the middle 80% of its filled states, over all its element's atoms, and its marks are the means around their 10% and 90% points. Its count includes its share of the bonds, so a formally empty shell has one too.", "Energies are from the Fermi level, and states are counted down to −12 eV, or −17 for La 5d, Ga 4s and Ga 4p. A shell may have gaps between its marks, so its centre is a mean and needn't be a level. Weight in a distant band can pull a mark far out, and the centre too.", "Densities of states are of both spins, and are converged to about 5%, except beside narrow peaks and in dips. Those at the Fermi level are averaged over about 0.1 eV, so beside a steep edge they take in its tail.", "The rest of the states lies in shells that aren't named, such as most elements' outer s, or in no orbital, as between the atoms. Most metals' empty p shells aren't projected on, so their neighbours' counts and shares take in part of that weight.", "The d shell of La is wide enough to take in part of the neighbours' states, so its weight in the filled states and at the Fermi level can be too high.", "The f shell of La is empty in the free atom, so its count is mixed in from other states, and its weight in the filled states and at the Fermi level depends much on the projection."], "values": {"filled_shells": {"La 5d": {"electrons_per_atom": 2.3, "centre_eV": -2.26, "lower_mark_eV": -6.8, "upper_mark_eV": -0.3}, "La 4f": {"electrons_per_atom": 0.2, "centre_eV": -1.52, "lower_mark_eV": -4.7, "upper_mark_eV": -0.2}, "Cu 3d": {"electrons_per_atom": 9.7, "centre_eV": -3.43, "lower_mark_eV": -4.3, "upper_mark_eV": -2.5}, "Ga 4s": {"electrons_per_atom": 1.1, "centre_eV": -6.35, "lower_mark_eV": -9.3, "upper_mark_eV": -2.2}, "Ga 4p": {"electrons_per_atom": 2.1, "centre_eV": -3.09, "lower_mark_eV": -7.8, "upper_mark_eV": -0.7}}, "states_at_the_fermi_level_per_eV_per_atom": 0.4, "mean_states_per_eV_per_atom_in_ranges_from_the_fermi_level": {"−1.5 to 0 eV": 0.49, "−0.3 to 0 eV": 0.41, "0 to 0.3 eV": 0.28, "0 to 1.5 eV": 0.47}, "shares_at_the_fermi_level_percent": {"La 5d": 46, "Ga 4p": 36, "La 4f": 5, "Ga 4s": 5, "Cu 3d": 3, "the rest": 5}, "states_at_the_fermi_level_per_eV_per_atom_of_its_element": {"La 5d": 0.74, "La 4f": 0.077, "Cu 3d": 0.071, "Ga 4s": 0.032, "Ga 4p": 0.25}}, "structure": {"cell": {"a": 5.588, "c": 25.916}, "sites": [["La", "3a", 0, 0, 0], ["La", "6c", 0, 0, 0.1422], ["Cu", "6c", 0, 0, 0.3374], ["Ga", "3b", 0, 0, 0.5], ["Ga", "18h", 0.1613, 0.8387, 0.2563]], "relaxed_in": "r²SCAN", "starting_structure": "a calculated one from the Alexandria database"}, "ground_state": {"method": "r²SCAN", "program": "our DFT code", "energy_above_hull_meV_per_atom": 104, "magnetic_order": "none"}, "notes_on_the_results": {"notes": ["Within 1.5 eV of the Fermi level the density of states, per eV and atom and averaged over about 0.1 eV, is highest (0.81) at the upper end of that range. Within 1.5 eV of the Fermi level it is lowest (0.23) at +0.30 eV."]}, "run_times": {"this_property": ["Our DFT code, r²SCAN single point with density of states (12 atoms, 8×8×8 k-mesh, 14×14×14 k-mesh for the density of states): 36 s on 16 vCPUs (AMD EPYC)."]}}